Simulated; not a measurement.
{"formula": "C18H14MnN8O4", "space_group": "P-1", "property": "magnetocrystalline anisotropy and orbital moments", "method": {"name": "r²SCAN with spin–orbit coupling, in the projected form, by second variation", "program": "dft", "known_error": "On insulators with first-row d³ or high-spin d⁵ ions in our tests, it missed the measured anisotropy by up to 0.35 meV per magnetic atom. On eight of those in the DFT code, second variation missed by up to 0.13 meV, which was half of that crystal's measured value, and gave the wrong sign for one with a tiny anisotropy. r²SCAN has no unique form for spins that can tilt. On 60 random magnets with small cells, in the DFT code but with older PAW data and coarser k-meshes, the spin–orbit part in its multicollinear form, which we trust less, differed from the projected form's by a median of 21%, and had the other sign for 6. In the projected form, second variation came within 10% of self-consistent runs for 56 of the 58 of those that had both."}, "notes": ["These values belong to the calculated collinear order, which may well not be the real one, and another order would have others.", "The anisotropy is for 0 K, and includes the dipolar energy.", "The remaining notes are on the crystal's structure and ground state.", "Without a U, the gap in r²SCAN+rVV10 of a compound with moments on an open d shell can be several times too narrow.", "r²SCAN+rVV10 can choose the wrong magnetic order, or give one to a crystal that really has none."], "caution": "Some of these results are doubtful; see the notes after them.", "structure": {"cell": {"a": 8.066, "b": 8.013, "c": 9.123, "alpha": 85.81, "beta": 70.74, "gamma": 68.36}, "sites": [["Mn", "1a", 0, 0, 0], ["C", "2i", 0.0981, 0.4925, 0.6945], ["C", "2i", 0.1852, 0.5665, 0.0523], ["C", "2i", 0.2358, 0.3187, 0.2315], ["C", "2i", 0.2649, 0.5279, 0.5831], ["C", "2i", 0.2849, 0.3921, 0.0843], ["C", "2i", 0.2858, 0.0853, 0.4144], ["C", "2i", 0.36, 0.1656, 0.2791], ["C", "2i", 0.4433, 0.298, 0.9575], ["C", "2i", 0.4471, 0.9106, 0.8007], ["O", "2i", 0.055, 0.0254, 0.2135], ["O", "2i", 0.0699, 0.3894, 0.3402], ["N", "2i", 0.1076, 0.7086, 0.0169], ["N", "2i", 0.2215, 0.0205, 0.5255], ["N", "2i", 0.2863, 0.9756, 0.8656], ["N", "2i", 0.4297, 0.7717, 0.1521], ["H", "2i", 0.0408, 0.9879, 0.6914], ["H", "2i", 0.0805, 0.5235, 0.8141], ["H", "2i", 0.1091, 0.3542, 0.6809], ["H", "2i", 0.1766, 0.9369, 0.214], ["H", "2i", 0.2552, 0.6646, 0.6015], ["H", "2i", 0.2763, 0.5078, 0.4627], ["H", "2i", 0.3925, 0.4332, 0.6026]], "relaxed_in": "r²SCAN+rVV10", "starting_structure": "a measured one from the Crystallography Open Database"}, "values": {"anisotropy_constant_MJ_per_m3": 0.0025, "anisotropy_energy_meV_per_magnetic_atom": 0.0081, "easy_axis": "[1 0.44 −0.51]", "hard_axis": "[−0.89 1 −0.41]", "direction_is_clear_of_the_known_error": false, "spin_magnetisation_T": 0.11}, "ground_state": {"method": "r²SCAN+rVV10", "program": "dft", "energy_above_hull_meV_per_atom": 344, "magnetic_order": "ferromagnetic", "kind_of_order_is_decided_in_this_method": false}, "notes_on_the_results": {"notes": ["Spin–orbit coupling is added to the collinear state by second variation. In r²SCAN the spin moments within atomic spheres are Mn 4.20 μB. Without spin–orbit coupling, and on a rough k-mesh, the gap is about 2.3 eV.", "The easiest direction comes out as [1 0.44 −0.51]. Spins along [−0.38 0.81 1] cost 0.0081 meV per magnetic atom more, and along [−0.89 1 −0.41], the hardest, 0.0112. The barrier between the first two is K = 0.0025 MJ/m³. K is less than semilocal functionals usually miss by in an insulator, so which direction is easier isn't settled.", "In meV per magnetic atom, the energy along [−0.38 0.81 1] less that along [1 0.44 −0.51] is made of +0.0078 from spin–orbit coupling in second variation and +0.0003 from the dipolar fields between the atoms (without a sample's shape). Half the change in each element's spin–orbit energy is Mn +0.0007, C +0.0001, O +0.0055, N +0.0012, H +0.0000. That splits what two elements cause together equally between them, and would add up to the first part if second order were exact.", "Orbital moments projected on orthogonalised (Löwdin) atomic orbitals are all under 0.002 μB.", "The anisotropy field 2|K|/M would be 0.056 T and the hardness 0.50, but no field, magnetic hardness or energy product is given as a value, since K's sign isn't settled.", "The dipolar part is summed over the spin density of the run without spin–orbit coupling. It leaves out each atom's field on itself, taking an atom to be all the points that lie nearest to it. With touching spheres as the atoms, it would be +0.0005 meV per magnetic atom, in place of +0.0003.", "In its projected form, r²SCAN sees the spin density only along the direction that is being tested, so a tilt of the spins away from that direction has no exchange field.", "The finest k-mesh has 144 points, with a smearing of 0.05 eV. The directions are compared by their free energies at that smearing. The PAW data and the cutoff, of 594 eV, are the defaults of the DFT code.", "The remaining notes are on the crystal's structure and ground state.", "Its volume ends 8% smaller than in the measured structure from which it began. The calculation leaves out thermal and zero-point expansion.", "The magnetic order is undecided, since the lowest states are too close to rank with confidence. The spins lie 8.0 Å or more apart and hardly couple, so they would be paramagnetic at all but the lowest temperatures.", "The gap depends on the order: in r²SCAN+rVV10 and on the same k-points, another state, with opposed spins and no net moment, has a gap that is 0.07 eV wider."]}, "run_times": {"this_property": ["r²SCAN single point (45 atoms, 18 k-points, spin-polarised): 36 s on 4 vCPUs (Intel Xeon).", "NumPy and SciPy, dipolar sum over the spin density: 73 s on 4 vCPUs (Intel Xeon).", "r²SCAN single point with force-theorem magnetic anisotropy, continued from the converged state, 2 runs (45 atoms, 18 k-points, spin-polarised): 1.7 min and 5.7 min (144-point k-mesh for the non-self-consistent bands) on 4 vCPUs (Intel Xeon).", "Together these used 37 vCPU-minutes."]}}